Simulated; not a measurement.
{"material": "amorphous SiO₂/largely crystalline HfO₂ with an oxide layer of Sm, at 10.9×10¹⁴ cations/cm²", "family": "thinner and thicker dipole layers between amorphous silica and largely crystalline hafnia", "design": {"dopant": "Sm", "codopant": null, "share": 50, "cations": 12}, "added_cations_1e14_per_cm2": {"Sm": 10.88}, "method": "Learned potentials made this structure. NEP89 quenched the two films, and PET-MAD relaxed them, and then, with every mass set to 25 u, melted the middle of the stack at 5000 K, held it at 3200 K for 4.5 ps, cooled it to 1400 K in 9 ps and then to 100 K, and relaxed it. r²SCAN in our DFT code at 500 eV (PAW, Γ point, dipole correction) then relaxed it for up to 12 steps, towards 0.12 eV/Å. Atoms tagged 0 stayed where the potentials put them, and those tagged 2 moved as one body. The undoped stacks' and crystalline oxides' values were calculated beforehand in our DFT code, with the same PAW files. A threshold shift is the vacuum step of a blank, which is the same stack with a layer of HfO₂, less this stack's. The learned potential is poor for open 4f shells, so it melted Y in place of Sm, and only the DFT relaxation tells the two apart. There Sm is trivalent, with its 4f electrons held in the core, so their levels are left out of the gap. The blank's layer has as many cations as this one. What HSE06 adds to the blank is taken from a blank with eight. No cell was tested for whether bonds still join the silica to the hafnia.", "check_against_measurements": "At this dose the method failed its check. With La, Al and Y, mean shifts from the blank were 0.37 V off, where predicting no shift gives 0.29, though the three came out in the measured order. From the stack with no layer, which wasn't the check's zero, they were 0.20 V off. The measured values were interpolated or scaled from other doses, and the other elements and quantities are unchecked at this one. No measured shift was compared for Sm.", "limits": "There is no silicon channel, gate metal or fixed charge, and the layer was put at the interface by hand. The potentials have no explicit long-range electrostatics. PET-MAD's energies favour large dipoles more than r²SCAN's do, so it probably exaggerates differences between layers. The slab's free faces can set its gap. The melt's height is fixed by an assumed volume for each oxide, which the added thickness mostly repeats.", "note": "This is one small glass. Its step scatters from glass to glass by 0.6 to 1.2 V, depending on the layer, so only the mean of many is a prediction. A state's shares are as our DFT code divides it among the atoms, and another division would give other shares.", "caution": "Some of these results are doubtful; see the notes after them.", "zero_of_the_shifts": "The blank only adds HfO₂ to HfO₂, which should shift nothing, yet its vacuum step lies 0.41 ± 0.05 V from that of the stack with no layer, for an unknown cause. So the zero of these shifts is unsure by about that much, and those from the blank were mostly more negative than the measured ones.", "threshold_shift_of_all_cells_V": {"mean": -0.687, "standard_error": 0.083, "cells": 125, "mean_from_the_stack_with_no_layer": -0.275}, "r2SCAN": {"vacuum_step_hafnia_less_silica_eV": -0.649, "slab_gap_eV": 3.079, "highest_filled_state_shares": {"Si": 0.02, "O": 0.94, "Hf": 0.01, "Sm": 0.03}, "lowest_empty_state_shares": {"Si": 0.48, "O": 0.51, "Hf": 0.0, "Sm": 0.0}, "threshold_shift_V": -1.466, "largest_force_left_eV_per_angstrom": 0.212, "dopants": {"Sm": {"effective_coordination_number": 5.56, "oxygen_bond_angstrom": 2.338, "share_of_its_oxygens_on_Si": 0.56, "share_of_its_oxygens_on_Hf": 0.41}}, "Si_O_Si_bridges": 37, "oxygens_on_one_Si": 21, "O_O_bonds": 0}, "structure_from_the_learned_potentials": {"cell_angstrom": [10.5, 10.5, 31.0], "elements": "Si O Si O Si O Si Si O O O Si O Si O O O Si O O O O Si O Si O O O O Si O O O O O O Si Si Si Si Si O O O O O Si O O O O O O O O O Si O O O Si Si O O O Si O Si O O Si Si O O Hf Hf O O Hf O Hf O O O O Hf Hf O Hf O Hf O O Hf O O O O O Hf O Hf O O O O Hf O O O O Hf O O Hf O O Hf Hf O O Hf O Hf Hf O Hf O O O Hf O O O Hf O O O O O O Hf Hf O Sm Sm O Sm O O O O O O O O Sm O O Sm O Sm O O Sm O Sm O Sm Sm Sm O Sm O", "tags": "010100001111110111111101100110010010111010000111100000100001010011010010121221122121122112221112211121211111221211112211122212121221221222121222111111111111111111111111111111", "positions_angstrom": [[3.743, 9.258, 7.471], [5.286, 2.844, 11.262], [0.996, 9.025, 6.63], [7.52, 9.612, 16.46], [5.669, 6.847, 7.637], [3.729, 0.395, 7.685], [1.188, 6.043, 6.31], [9.689, 3.949, 6.079], [6.921, 1.736, 15.718], [0.068, 7.224, 12.568], [5.348, 3.72, 15.207], [8.798, 0.969, 9.608], [1.574, 8.161, 10.815], [1.009, 4.146, 11.255], [6.398, 7.084, 9.062], [8.301, 6.068, 13.865], [7.521, 3.236, 13.522], [4.398, 2.1, 12.463], [10.447, 4.367, 10.063], [8.937, 9.979, 10.199], [1.762, 3.132, 19.897], [1.789, 2.737, 10.866], [3.985, 4.706, 6.432], [0.86, 0.75, 12.407], [7.05, 8.19, 17.118], [5.349, 4.508, 5.506], [6.988, 3.467, 7.34], [5.636, 6.549, 13.618], [6.552, 7.195, 15.933], [10.188, 5.199, 8.745], [9.614, 4.097, 7.706], [2.002, 8.468, 17.772], [8.946, 6.193, 9.029], [3.477, 3.138, 6.67], [1.871, 5.523, 11.124], [4.702, 2.614, 8.752], [6.402, 2.714, 14.494], [7.203, 6.799, 12.996], [5.76, 3.219, 9.806], [4.295, 1.884, 7.367], [5.204, 7.411, 15.036], [2.595, 9.152, 6.322], [4.532, 5.652, 7.682], [8.241, 4.316, 5.374], [0.747, 9.041, 8.24], [8.854, 2.042, 10.782], [1.56, 6.934, 11.959], [7.39, 6.347, 11.384], [7.466, 8.413, 12.979], [8.18, 1.117, 6.335], [0.695, 7.567, 5.963], [9.844, 1.242, 8.345], [0.072, 10.287, 6.142], [0.232, 5.026, 5.493], [1.806, 0.141, 9.988], [2.716, 5.594, 5.907], [6.854, 4.629, 6.188], [5.634, 1.477, 6.555], [7.288, 1.22, 8.746], [2.548, 6.735, 13.202], [9.772, 1.103, 6.693], [1.913, 1.148, 11.246], [5.046, 8.304, 7.135], [3.22, 8.6, 8.864], [6.672, 4.505, 9.695], [7.447, 6.056, 9.811], [6.85, 6.189, 6.698], [1.793, 9.084, 9.51], [0.929, 5.877, 7.921], [10.278, 2.436, 5.895], [0.881, 8.798, 16.561], [7.044, 1.832, 7.25], [7.016, 1.61, 18.671], [3.165, 3.162, 23.614], [5.498, 1.157, 20.013], [1.916, 6.654, 25.2], [6.02, 4.909, 25.624], [9.184, 8.437, 21.776], [2.799, 10.177, 21.489], [0.77, 4.905, 25.626], [1.917, 3.156, 25.2], [6.681, 6.988, 20.566], [8.414, 3.156, 23.614], [8.259, 7.444, 17.841], [6.582, 4.65, 18.461], [9.828, 8.404, 24.096], [7.166, 3.157, 25.2], [10.2, 9.402, 17.483], [3.11, 3.146, 21.472], [0.772, 8.405, 25.62], [4.579, 8.408, 24.096], [5.694, 10.158, 23.81], [4.37, 4.97, 21.955], [0.655, 3.259, 16.58], [1.889, 4.906, 21.707], [0.772, 1.407, 25.623], [8.414, 6.66, 23.613], [0.129, 1.779, 17.998], [0.124, 2.21, 14.91], [5.295, 8.361, 19.991], [3.213, 4.91, 25.572], [5.606, 5.086, 20.212], [0.442, 6.653, 23.81], [6.583, 9.833, 20.547], [1.794, 1.456, 21.738], [9.506, 6.309, 19.856], [8.382, 6.535, 21.488], [9.628, 1.434, 21.951], [0.444, 3.157, 23.81], [3.163, 10.156, 23.612], [4.443, 1.402, 18.22], [9.829, 4.905, 24.097], [9.553, 3.283, 19.972], [7.148, 4.73, 21.453], [0.381, 1.588, 20.159], [4.741, 3.215, 20.092], [8.464, 1.41, 25.572], [1.915, 10.155, 25.197], [8.256, 10.343, 21.475], [4.329, 1.337, 21.874], [1.703, 8.455, 21.495], [9.829, 1.407, 24.096], [6.021, 1.407, 25.625], [7.165, 6.658, 25.199], [8.342, 3.154, 21.556], [3.214, 8.407, 25.57], [2.866, 6.711, 21.443], [3.213, 1.409, 25.565], [4.28, 8.348, 21.918], [8.46, 4.908, 25.568], [4.579, 4.908, 24.097], [9.664, 4.91, 22.006], [8.464, 8.407, 25.572], [8.413, 10.158, 23.615], [0.541, 4.86, 20.17], [5.693, 3.157, 23.811], [3.164, 6.657, 23.613], [6.022, 8.41, 25.623], [9.496, 4.444, 16.096], [0.44, 10.156, 23.81], [1.62, 6.57, 19.733], [4.581, 1.407, 24.094], [7.167, 10.157, 25.201], [5.693, 6.659, 23.809], [0.324, 8.491, 19.604], [10.307, 5.734, 14.374], [9.355, 10.498, 19.812], [2.212, 6.285, 17.267], [0.621, 7.321, 15.935], [7.081, 1.63, 21.415], [1.524, 10.452, 19.716], [8.702, 0.226, 13.457], [3.462, 0.916, 11.849], [5.512, 1.54, 13.537], [5.777, 8.473, 18.094], [3.993, 6.584, 15.77], [6.828, 10.131, 14.42], [4.198, 6.559, 19.807], [4.066, 10.042, 19.887], [8.673, 5.388, 17.86], [5.003, 8.962, 14.739], [8.71, 0.582, 17.666], [2.395, 2.089, 16.381], [0.607, 4.826, 18.091], [3.553, 5.051, 14.215], [3.37, 3.022, 13.27], [5.737, 2.856, 17.342], [1.821, 4.768, 15.601], [9.33, 2.257, 12.937], [1.916, 1.221, 14.448], [2.615, 0.385, 17.78], [1.62, 9.96, 15.704], [9.406, 9.218, 12.141], [0.303, 4.073, 12.703]]}, "structure_after_r2SCAN": {"cell_angstrom": [10.5, 10.5, 31.0], "elements": "Si O Si O Si O Si Si O O O Si O Si O O O Si O O O O Si O Si O O O O Si O O O O O O Si Si Si Si Si O O O O O Si O O O O O O O O O Si O O O Si Si O O O Si O Si O O Si Si O O Hf Hf O O Hf O Hf O O O O Hf Hf O Hf O Hf O O Hf O O O O O Hf O Hf O O O O Hf O O O O Hf O O Hf O O Hf Hf O O Hf O Hf Hf O Hf O O O Hf O O O Hf O O O O O O Hf Hf O Sm Sm O Sm O O O O O O O O Sm O O Sm O Sm O O Sm O Sm O Sm Sm Sm O Sm O", "tags": "010100001111110111111101100110010010111010000111100000100001010011010010121221122121122112221112211121211111221211112211122212121221221222121222111111111111111111111111111111", "positions_angstrom": [[3.743, 9.258, 7.471], [5.661, 2.539, 11.099], [0.996, 9.025, 6.63], [7.9, 9.799, 16.259], [5.669, 6.847, 7.637], [3.729, 0.395, 7.685], [1.188, 6.043, 6.31], [9.689, 3.949, 6.079], [7.183, 1.898, 15.522], [0.113, 7.111, 12.262], [5.498, 3.802, 15.039], [8.815, 0.985, 9.599], [1.619, 8.374, 10.832], [1.279, 4.235, 11.108], [6.398, 7.084, 9.062], [8.604, 5.986, 13.772], [7.485, 3.31, 13.232], [4.612, 2.135, 12.274], [10.54, 4.438, 10.086], [8.91, 9.975, 10.1], [2.104, 3.339, 19.718], [2.021, 2.852, 10.591], [3.985, 4.706, 6.432], [0.955, 0.935, 12.184], [7.514, 8.485, 17.112], [5.349, 4.508, 5.506], [6.988, 3.467, 7.34], [6.025, 6.537, 13.749], [7.179, 7.181, 16.111], [10.188, 5.199, 8.745], [9.614, 4.097, 7.706], [2.322, 8.664, 17.557], [8.946, 6.193, 9.029], [3.477, 3.138, 6.67], [2.086, 5.651, 10.901], [4.702, 2.614, 8.752], [6.504, 2.779, 14.324], [7.511, 6.775, 12.963], [5.979, 3.081, 9.659], [4.295, 1.884, 7.367], [5.755, 7.293, 15.246], [2.595, 9.152, 6.322], [4.532, 5.652, 7.682], [8.241, 4.316, 5.374], [0.747, 9.041, 8.24], [8.878, 2.088, 10.722], [1.654, 6.995, 11.779], [7.435, 6.307, 11.366], [7.768, 8.388, 12.923], [8.18, 1.117, 6.335], [0.695, 7.567, 5.963], [9.844, 1.242, 8.345], [0.072, 10.287, 6.142], [0.232, 5.026, 5.493], [1.905, 0.263, 9.819], [2.716, 5.594, 5.907], [6.854, 4.629, 6.188], [5.634, 1.477, 6.555], [7.288, 1.22, 8.746], [2.546, 6.864, 13.101], [9.772, 1.103, 6.693], [2.05, 1.286, 11.059], [5.046, 8.304, 7.135], [3.22, 8.6, 8.864], [6.73, 4.487, 9.644], [7.452, 6.035, 9.796], [6.85, 6.189, 6.698], [1.828, 9.188, 9.461], [0.929, 5.877, 7.921], [10.278, 2.436, 5.895], [1.236, 8.974, 16.321], [7.044, 1.832, 7.25], [7.306, 1.843, 18.454], [3.514, 3.365, 23.4], [5.811, 1.334, 19.824], [2.265, 6.857, 24.986], [6.368, 5.112, 25.41], [9.472, 8.639, 21.483], [3.081, 10.331, 21.301], [1.118, 5.108, 25.413], [2.266, 3.359, 24.986], [6.953, 7.204, 20.43], [8.763, 3.359, 23.4], [8.774, 7.994, 17.979], [6.906, 4.958, 18.303], [10.177, 8.607, 23.882], [7.515, 3.36, 24.987], [10.631, 9.791, 17.156], [3.45, 3.349, 21.262], [1.121, 8.608, 25.407], [4.928, 8.611, 23.882], [6.042, 10.361, 23.597], [4.698, 5.175, 21.75], [1.029, 3.442, 16.463], [2.206, 5.098, 21.53], [1.12, 1.61, 25.409], [8.762, 6.862, 23.4], [0.668, 1.957, 17.874], [0.306, 2.193, 14.953], [5.58, 8.57, 19.817], [3.561, 5.113, 25.358], [5.919, 5.326, 20.042], [0.791, 6.856, 23.597], [6.867, 10.034, 20.375], [2.136, 1.66, 21.555], [9.759, 6.407, 19.658], [8.674, 6.715, 21.287], [9.953, 1.628, 21.759], [0.793, 3.36, 23.596], [3.512, 10.359, 23.399], [4.712, 1.58, 18.096], [10.178, 5.108, 23.883], [9.876, 3.436, 19.771], [7.472, 4.922, 21.252], [0.718, 1.769, 20.0], [5.065, 3.458, 19.831], [8.812, 1.613, 25.358], [2.264, 10.358, 24.984], [8.566, 10.561, 21.24], [4.672, 1.561, 21.655], [2.001, 8.618, 21.374], [10.178, 1.61, 23.882], [6.37, 1.61, 25.412], [7.514, 6.86, 24.985], [8.667, 3.345, 21.348], [3.562, 8.61, 25.357], [3.142, 6.916, 21.258], [3.562, 1.611, 25.352], [4.596, 8.538, 21.718], [8.809, 5.111, 25.355], [4.928, 5.111, 23.883], [9.993, 5.097, 21.803], [8.813, 8.61, 25.358], [8.762, 10.361, 23.401], [0.832, 5.025, 20.007], [6.041, 3.36, 23.598], [3.512, 6.86, 23.4], [6.37, 8.612, 25.409], [9.816, 4.488, 15.919], [0.789, 10.359, 23.596], [1.874, 6.754, 19.572], [4.93, 1.61, 23.881], [7.516, 10.36, 24.987], [6.041, 6.862, 23.595], [0.383, 8.685, 19.324], [10.737, 5.873, 14.252], [9.611, 10.786, 19.56], [2.632, 6.447, 17.304], [0.842, 7.478, 15.847], [7.408, 1.839, 21.188], [1.772, 10.577, 19.614], [8.94, 0.334, 13.367], [3.547, 1.0, 11.761], [5.539, 1.549, 13.503], [6.148, 8.723, 17.936], [4.554, 6.44, 15.93], [6.99, 10.21, 14.249], [4.467, 6.768, 19.562], [4.338, 10.213, 19.696], [8.921, 5.74, 17.556], [5.422, 8.814, 14.961], [9.062, 1.015, 17.238], [2.772, 2.313, 16.127], [0.901, 4.987, 17.923], [3.866, 5.214, 14.051], [3.699, 3.286, 12.875], [5.922, 3.157, 17.236], [2.15, 4.936, 15.484], [9.48, 2.449, 12.911], [2.196, 1.373, 14.222], [2.844, 0.562, 17.621], [2.044, 9.992, 15.355], [9.703, 9.311, 12.021], [0.746, 4.087, 12.618]]}, "notes_on_the_results": {"known_limit": "Where our DFT code holds a lanthanide's 4f shell in the core, it uses pslibrary's PAW files with an added f projector. That projector was set by agreement with VASP, so a repeat in VASP isn't wholly independent. "}, "run_times": ["melt and quench of 2 cells with the learned potential PET-MAD, 64 runs (174 atoms): 2,109 to 6,602 s each on 4 vCPUs (AMD EPYC, Intel Xeon).", "r²SCAN relaxation in our DFT code, 126 runs (174 atoms): 210 to 1,578 s each on 16 vCPUs (AMD EPYC, Intel Xeon).", "HSE06 single point in our DFT code, 4 runs (174 atoms): 785 to 1,140 s each on 16 vCPUs (AMD EPYC, Intel Xeon)."]}